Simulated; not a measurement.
{"formula": "Rh4Sn3Sb", "space_group": "Pm", "property": "plasma frequency and Fermi velocity", "method": {"name": "r²SCAN", "program": "The DFT code and BoltzTraP2 26.3.1", "known_error": "In our tests on 28 metals, its plasma frequencies missed the measured ones by 13% in the median and were mostly too high, most of all in the magnets Fe and FeSn, at 1.7 and 2.6 times the measured."}, "notes": ["BoltzTraP2 interpolated the bands from 364 irreducible k-points. The sums over the Fermi surface are at 300 K, without spin–orbit coupling. The plasma frequency is Drude's, unscreened. All electrons are taken to have one mean free path λ, which isn't calculated. Correlations that make electrons heavier are left out."], "structure": {"cell": {"a": 5.826, "b": 3.887, "c": 6.583, "beta": 90.09}, "sites": [["Rh", "1a", 0, 0, 0], ["Rh", "1a", 0.4947, 0, 0.9236], ["Rh", "1b", 0.0132, 0.5, 0.4304], ["Rh", "1b", 0.5081, 0.5, 0.5083], ["Sn", "1a", 0.3022, 0, 0.3011], ["Sn", "1a", 0.7967, 0, 0.6252], ["Sn", "1b", 0.7075, 0.5, 0.1318], ["Sb", "1b", 0.2068, 0.5, 0.8011]], "relaxed_in": "r²SCAN", "starting_structure": "a calculated one from the Open Quantum Materials Database"}, "values": {"plasma_frequency_eV": 4.42, "rms_fermi_velocity_1e5_m_per_s": 5.44, "resistivity_times_mean_free_path_1e-16_ohm_m2": 15.0, "lowest_plasma_frequency_eV": 2.75, "highest_plasma_frequency_eV": 5.61, "resistivity_times_mean_free_path_along_best_axis_1e-16_ohm_m2": 10.1, "resistivity_times_mean_free_path_along_worst_axis_1e-16_ohm_m2": 33.5}, "ground_state": {"method": "r²SCAN", "program": "dft", "energy_above_hull_meV_per_atom": 1, "magnetic_order": "none"}, "notes_on_the_results": {"notes": ["The plasma frequency is 5.61 eV along b, 4.44 along c and 2.75 along a, with a root mean square of 4.42. On their own k-mesh, these sums have 0.47 states per eV and atom at the Fermi level.", "The resistivity times λ is 10.1 × 10⁻¹⁶ Ω m² along b, 14.1 along c and 33.5 along a, with a harmonic mean of 15.0."]}, "run_times": {"this_property": ["r²SCAN single point with band energies, 3 runs (8 atoms, 288 k-points): from 14 s (bands at 140 k-points) to 21 s (bands at 320 k-points) on 16 vCPUs (AMD EPYC), summing to 56 s.", "BoltzTraP2, band interpolation and Boltzmann transport, 2 runs (8 atoms, 4 bands): 4 s (140 irreducible k-points) and 5 s (364 irreducible k-points) on 4 vCPUs (AMD EPYC).", "Together these used 16 vCPU-minutes."]}}